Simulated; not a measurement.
{"formula": "Zr2Pd2AgAuIn2", "space_group": "P-4m2", "property": "electric field gradients and quadrupole couplings", "method": {"name": "r²SCAN", "program": "dft", "known_error": "In our tests on 74 crystals, 83 quadrupole couplings of various elements lay typically 10% from the measured ones, and within 25% four times in five, though small ones can be far off."}, "notes": ["Spin–orbit coupling is left out, which can move the gradients at and beside Au and In. In our tests it moved some heavy elements' by next to nothing, and Bi's in Bi₂Se₃ by over half."], "caution": "Some of these results are doubtful; see the notes after them.", "structure": {"cell": {"a": 4.718, "c": 6.666}, "sites": [["Zr", "2g", 0, 0.5, 0.2569], ["Pd", "1a", 0, 0, 0], ["Pd", "1c", 0.5, 0.5, 0.5], ["Ag", "1b", 0.5, 0.5, 0], ["Au", "1d", 0, 0, 0.5], ["In", "2g", 0, 0.5, 0.7553]], "relaxed_in": "r²SCAN", "starting_structure": "a calculated one from the Open Quantum Materials Database"}, "values": {"sites": null}, "ground_state": {"method": "r²SCAN", "program": "dft", "energy_above_hull_meV_per_atom": 48, "magnetic_order": "none"}, "notes_on_the_results": {"notes": ["The gradients are for atoms at rest. Vzz is the tensor's principal value of largest size, in 10²¹ V/m², and η its asymmetry. C_Q is the size of eQVzz/h, for ¹⁹⁷Au, which has spin 3/2 and Q = +547 mb (Stone, IAEA, INDC(NDS)-0833, 2021). A site's number counts its element's sites in the structure's order. None is given as a value, since a gradient at Au didn't settle.", "The gradient at Au didn't settle, since its Vzz of about −0.09 changes by 0.11 on a coarser mesh of k-points.", "Vzz at other sites: Zr −1.33 (with η = 0.95, so of unsure sign), Pd1 +1.14, Pd2 −1.34, Ag +0.06, In +0.68.", "At another element's site that isn't called unsure, a coarser mesh of k-points may change the gradient by up to a quarter, or by 0.04 × 10²¹ V/m² where it is small."]}, "run_times": {"this_property": ["r²SCAN single point with electric field gradients (8 atoms, 2,592 k-points, 800 eV cutoff): 57 s on 16 vCPUs (AMD EPYC).", "r²SCAN single point with electric field gradients (8 atoms, 1,280 k-points, 800 eV cutoff): 2.1 min on 4 vCPUs (AMD EPYC).", "Together these used 24 vCPU-minutes."]}}